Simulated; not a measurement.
{"formula": "C12H15N5O3", "space_group": "P-1", "property": "Bader charges", "method": {"name": "r²SCAN+rVV10, with Bader's analysis of the density", "program": "our DFT code", "known_error": "In our tests on over 100 crystals, our DFT code's and VASP's mean charges of an element differed by 0.01 e in the median, and by about 0.3 e at most, in perchlorates, where our DFT code's match a calculation with all the electrons."}, "notes": ["Sites are numbered by element in the order of the structure's list, and are given only where an element's atoms differ by 0.05 e or more.", "A Bader charge is not an oxidation state: in a salt it's usually smaller, and in an alloy it also counts how the atoms share the space.", "Our own script averages the atoms' charges, and gives any maximum of the density on a bond between two like atoms of a non-metal or metalloid to those atoms.", "The remaining notes are on the crystal's structure and ground state.", "In a crystal of molecules, the gap in r²SCAN+rVV10 was typically 35 to 45% narrower than by G₀W₀ in our tests."], "values": {"mean_charges_e": {"C": 0.67, "H": 0.13, "O": -1.24, "N": -1.26}, "charges_of_unlike_sites_e": {"C1": 0.28, "C2": 0.32, "C3": 1.41, "C4": 1.96, "C5": -0.02, "C6": 0.99, "C7": 1.0, "C8": 0.28, "C9": 0.32, "C10": 0.04, "C11": 0.59, "C12": 0.9, "H1": 0.08, "H2": 0.03, "H3": 0.07, "H4": 0.06, "H5": 0.11, "H6": 0.04, "H7": 0.54, "H8": 0.5, "H9": 0.06, "H10": 0.1, "H11": 0.05, "H12": 0.05, "H13": 0.09, "H14": 0.07, "H15": 0.1, "N1": -1.28, "N2": -1.14, "N3": -1.3, "N4": -1.29, "N5": -1.31}, "mean_basin_volumes_Å3": {"C": 8.1, "H": 5.9, "O": 16.8, "N": 14.1}}, "structure": {"cell": {"a": 7.874, "b": 9.302, "c": 9.558, "alpha": 69.62, "beta": 70.52, "gamma": 81.28}, "sites": [["C", "2i", 0.0107, 0.2993, 0.4034], ["C", "2i", 0.0628, 0.6751, 0.0379], ["C", "2i", 0.1748, 0.8648, 0.1088], ["C", "2i", 0.1864, 0.9066, 0.8358], ["C", "2i", 0.2575, 0.0106, 0.0547], ["C", "2i", 0.2975, 0.0685, 0.1621], ["C", "2i", 0.3051, 0.0961, 0.8947], ["C", "2i", 0.2956, 0.5889, 0.5059], ["C", "2i", 0.3299, 0.1275, 0.6222], ["C", "2i", 0.3813, 0.2162, 0.0875], ["C", "2i", 0.4207, 0.2878, 0.9268], ["C", "2i", 0.4295, 0.2823, 0.1806], ["H", "2i", -0.0039, 0.6408, 0.1631], ["H", "2i", 0.0353, 0.3813, 0.2858], ["H", "2i", -0.0329, 0.6882, 0.974], ["H", "2i", 0.0538, 0.3436, 0.4768], ["H", "2i", 0.0821, 0.1907, 0.3978], ["H", "2i", 0.1679, 0.5893, 0.0093], ["H", "2i", 0.2055, 0.8148, 0.419], ["H", "2i", 0.2216, 0.7688, 0.598], ["H", "2i", 0.2473, 0.5435, 0.436], ["H", "2i", 0.2779, 0.0735, 0.5618], ["H", "2i", 0.2793, 0.2458, 0.6029], ["H", "2i", 0.2873, 0.5042, 0.6204], ["H", "2i", 0.4337, 0.6226, 0.4427], ["H", "2i", 0.4766, 0.124, 0.5806], ["H", "2i", 0.4855, 0.3974, 0.8725], ["O", "2i", 0.1312, 0.7778, 0.2442], ["O", "2i", 0.1497, 0.8614, 0.7437], ["O", "2i", 0.2675, 0.0016, 0.3058], ["N", "2i", 0.1428, 0.8223, 0.9927], ["N", "2i", 0.1843, 0.7269, 0.5266], ["N", "2i", 0.2704, 0.0418, 0.7898], ["N", "2i", 0.3844, 0.2313, 0.8303], ["N", "2i", 0.4699, 0.336, 0.2574]], "relaxed_in": "r²SCAN+rVV10", "starting_structure": "a measured one from the Crystallography Open Database"}, "ground_state": {"method": "r²SCAN+rVV10", "program": "our DFT code", "energy_above_hull_meV_per_atom": 178, "magnetic_order": "none"}, "run_times": {"this_property": ["Our DFT code, r²SCAN+rVV10 single point with Bader charges (70 atoms, 72 k-points): 40 s on 16 vCPUs (AMD EPYC)."]}}